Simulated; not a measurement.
{"formula": "Cu2HfIn", "space_group": "Fm-3m", "property": "barrier to an atom's migration", "of": {"atom": "Cu", "mechanism": "interstitial", "path": "the easiest"}, "method": {"name": "r²SCAN in a supercell, on paths from nudged elastic bands in the learned potential PET-MAD", "program": "The DFT code, with UPET 0.3.1 and ASE 3.30 for the paths", "known_error": "For self-interstitials in our tests, plain r²SCAN was within 0.06 eV of the measured barrier in four pure metals, and 0.8 eV above it in platinum."}, "notes": ["The barrier is the least energy, above the lowest form of one isolated interstitial, at which the hops that were found join into an endless path. The energy to make the interstitial, its binding to other defects, and zero-point motion are left out.", "The supercell has 64 atoms and repeats every 11.0 Å, with the crystal's lattice held. The interstitial is neutral, since the crystal is a metal.", "The potential's own figures, the hops' lengths and the size corrections come from structures that the learned potential PET-MAD relaxed and DFT didn't. The potential was trained on r²SCAN.", "Each energy has its own size correction, for the strain between the defect and its periodic copies, which the potential finds in a cell of 256 atoms.", "The search follows a limited number of forms and hops, and can miss a lower path.", "Fixed settings of the search for hops, unless a run says otherwise: BFGS relaxes the defect's forms to 0.015 eV/Å or for 150 steps, whichever comes first. Each hop is first relaxed halfway along, in up to 5 of the roomiest ways past the atoms in between. Only hops that may bear on a barrier, and a few more, get a band, by one of those ways. Another way gets one only if its middle lies below that band's top, so a lower way can be missed. A band starts with 5 to 9 images between its ends, and has springs of 1 eV/Å² and the improved tangent. FIRE moves it to 0.3 eV/Å or for 25 steps, and then, with its top image climbing and looser limits for the others, to 0.04 eV/Å or for 80 steps. A band that passes a resting place is split there. A top image that hasn't settled is then moved on its own, by BFGS. A hop is given up if its ends relax to other places, if over 0.12 eV/Å is left on its top image, or if an atom jumps over 2.2 Å between images. In a larger cell BFGS relaxes each form and saddle to 0.01 eV/Å or for 110 steps, with a saddle kept from moving along its unstable mode, or along its band if none is found. It counts as lost there if its fastest atom's distance to one of its 4 nearest neighbours changes by over 0.3 Å. Any band still running 120 minutes into the search is stopped, and so is any relaxation at 180 minutes.", "Fixed settings of the denser bands in PET-MAD: up to 12 hops that still have no saddle, and may decide the easiest path or the barrier that was asked for, get such bands from two starts, and keep the lower. Those have 7 to 35 images between their ends, whatever number the run has set, and springs of 5 eV/Å². FIRE moves them whole for up to 250 steps, and only then do their top images climb, by BFGS. They are given up 220 minutes into the search, and in this potential the search's other two limits on time are 180 minutes longer than usual.", "Fixed settings of DFT's correction of a hop: it takes up to 10 quasi-Newton steps, which start from the potential's force constants and move no atom over 0.2 Å. They end once the next is predicted to change the energy by under 0.02 eV, or 0.06 after the last that is allowed, and that change is added. A saddle whose first forces reach 0.15 eV/Å (rms) is also tested by a step off it, if any step is left.", "The values leave out spin–orbit coupling."], "values": {"barrier_eV": 0.1, "path_crosses_the_crystal": "in the ab plane", "hops_calculated_in_DFT": [{"between": "form B and form A", "atoms_move_by_Å": [1.04, 0.75], "saddle_above_the_lowest_form_eV": 0.1}, {"between": "form B and form A", "atoms_move_by_Å": [1.16, 1.04], "saddle_above_the_lowest_form_eV": 0.17}], "energy_above_the_lowest_form_eV": {"form B": 0.0, "form A": 0.03}, "neighbours_of_the_atom_that_moves_farthest": {"at_the_limiting_saddle": "1 Cu at 2.16 Å, 2 Hf at 2.47 to 2.65 Å and 2 In at 2.47 to 2.68 Å", "nearest_other_atom_there": "Cu at 2.64 Å", "nearest_Cu_when_it_is_on_its_lattice_site": "6 at 3.17 Å"}, "size_correction_in_the_barrier_eV": 0.1, "by_the_learned_potential_alone": {"barrier_eV": 0.11, "energies_along_the_limiting_hop_without_size_correction_eV": [0.08, 0.08, 0.08, 0.07, 0.05, 0.03, 0.02], "limiting_hop_bows_by_Å": 0.0}}, "structure": {"cell": {"a": 6.349}, "sites": [["Cu", "8c", 0.25, 0.25, 0.25], ["Hf", "4a", 0, 0, 0], ["In", "4b", 0.5, 0.5, 0.5]], "relaxed_in": "r²SCAN", "starting_structure": "a calculated one from the Materials Project"}, "ground_state": {"method": "r²SCAN", "program": "dft", "energy_above_hull_meV_per_atom": 0, "magnetic_order": "none"}, "notes_on_the_results": {"notes": ["As the potential relaxes it, without DFT, the interstitial can rest in several forms. Form A is a pair of Cu atoms 2.11 Å apart, in place of one on a site of Cu. Form B, which is 0.02 eV lower, is at (0.00, 0.14, 0.27), with 2 Cu at 2.18 to 2.22 Å, 1 In at 2.29 Å and 2 Hf at 2.35 to 2.69 Å.", "On the potential's interstitial and saddle, r²SCAN found forces of 0.07 eV/Å (rms). Relaxing them in r²SCAN moved atoms by up to 0.08 Å. That took 1 step for the interstitial and 1 step for the saddle.", "Of 7 candidate hops, the potential has a finished band for 6. The search dropped 1 of the 7 beforehand, for lying over about 5 eV halfway or for sliding to another resting place. With no correction for the cell's size, it has the limiting hop's top at 0.08 eV. The lowest hop that this calculation left to the potential is one from form B to form B, of 1.45 Å, with its top at 0.18 eV.", "Joining hops into one network in all three directions takes 0.17 eV, by a calculation that rests partly on structures which only the potential relaxed.", "In the supercell the potential has 0.08 eV for the saddle that limits its own easiest path, and on the same structures, with no atom moved, a second potential, PET-OMat, has −0.03 eV."]}, "run_times": {"this_property": ["The learned potential PET-MAD, relaxations and nudged elastic bands for an interstitial's hops, then single points of the smaller cell in PET-OMat (65 atoms, at least 6 paths, minima and saddles relaxed again with 257 atoms): 7.8 min on 16 vCPUs (AMD EPYC).", "The learned potential PET-MAD, finite-difference Hessian to precondition DFT's steps, 4 runs (65 atoms): 47 to 69 s each on 4 vCPUs (AMD EPYC), summing to 3.6 min.", "r²SCAN single point, 8 runs (65 atoms, 4×4×4 k-mesh): 2.8 to 8.5 min each on 16 vCPUs (Intel Xeon), summing to 44 min.", "Together these used 14 vCPU-hours."]}}